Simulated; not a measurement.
{"formula": "Sr2Zn2Ga", "space_group": "C2/c", "property": "relaxed structure and formation energy", "method": {"name": "r²SCAN", "program": "dft", "known_error": "On alloys and other crystals with few anions or none in our tests, it missed measured formation enthalpies by 0.05 eV per atom and volumes by 1.5% on average. Its competing phases and elements may have used any of our builds. Put on one zero, their energies agreed within 0.13 meV per atom in nine of ten, but about one magnetic run in fifty ended in another state."}, "notes": ["A learned potential took the relaxation's first steps, and DFT finished it. No distortion of lower symmetry was looked for, except any that an order of spins or orbitals brings, so the crystal may be unstable against one.", "The hull is built from a list of measured and predicted phases of these elements, in the same method. Most of those were relaxed by a learned potential and then loosely by DFT, which in a few left the potential's cell as it was.", "The states at the Fermi level are averaged over about 0.1 eV.", "The formation energy is relative to fcc Sr (ferromagnetic in r²SCAN, unlike the real metal; the moments lower that metal by about 8 meV per Sr atom), hcp Zn and α-Ga."], "values": {"formation_energy_eV_per_atom": -0.307, "energy_above_hull_meV_per_atom": 41, "cohesive_energy_eV_per_atom": 2.18, "band_gap_eV": 0.0, "states_at_fermi_level_per_eV_per_atom": 0.48, "unenhanced_sommerfeld_coefficient_mJ_per_K2_per_mol_of_atoms": 1.14, "density_g_per_cm3": 4.85, "volume_Å3_per_atom": 25.71, "magnetic_order": "none", "dimensions_of_bonding": 3, "is_polar": false, "nearest_neighbours_Å": {"Zn–Ga": 2.69, "Sr–Zn": 3.2}, "neighbours": {"Sr": "6 Zn at 3.20 to 3.36 Å, 4 Ga at 3.47 to 3.80 Å and 5 Sr at 3.75 to 3.93 Å", "Zn": "2 Ga at 2.69 and 2.72 Å, 2 Zn at 2.84 and 3.09 Å and 6 Sr at 3.20 to 3.36 Å", "Ga": "4 Zn (2 at 2.69 and 2 at 2.72 Å) and 8 Sr at 3.47 to 3.80 Å [icosahedron]"}, "lowest_mixture_of_other_formulas": [{"formula": "SrZn2", "space_group": "Imma", "share_of_atoms": 0.4, "formation_energy_eV_per_atom": -0.246, "structure_is_from": "the Materials Project"}, {"formula": "Sr8Ga7", "space_group": "P2_13", "share_of_atoms": 0.333, "formation_energy_eV_per_atom": -0.481, "structure_is_from": "the Materials Project"}, {"formula": "Sr2Zn3Ga", "space_group": "Cm", "share_of_atoms": 0.267, "formation_energy_eV_per_atom": -0.337, "structure_is_by_analogy": true}], "energy_above_that_mixture_meV_per_atom": 41}, "structure": {"cell": {"a": 10.146, "b": 6.144, "c": 8.411, "beta": 101.36}, "sites": [["Sr", "8f", 0.1519, 0.1254, 0.1537], ["Zn", "8f", 0.1298, 0.3676, 0.5012], ["Ga", "4e", 0, 0.614, 0.25]], "relaxed_in": "r²SCAN", "before_relaxation": {"source": "a calculated one from the Alexandria database", "space_group": "C2/c", "cell": {"a": 10.372, "b": 6.186, "c": 8.431, "beta": 101.66}, "sites": [["Sr", "8f", 0.1511, 0.1259, 0.1524], ["Zn", "8f", 0.1306, 0.3681, 0.4991], ["Ga", "4e", 0, 0.622, 0.25]]}}, "notes_on_the_results": {"notes": ["Another structure of this formula, one from Alexandria in space group C2/m, lies 19 meV per atom below the crystal. That structure has a formation energy of −0.326 eV per atom and 26.5 Å³ per atom, and is listed with 10 atoms in its primitive cell. On its own mesh of k-points, that structure's gap is zero in r²SCAN.", "No lower state came from starting with parallel or opposed spins."]}, "run_times": {"relaxation_and_ground_state": ["The learned potential PET-MAD, first guess at the structure, which DFT may not use (10 atoms): 14 s on 4 vCPUs (AMD EPYC).", "r²SCAN single point, 3 runs (10 atoms): from 17 s (144 k-points, light settings) to 42 s (48 k-points, spin-polarised) on 4 vCPUs (Intel Xeon), summing to 79 s.", "r²SCAN single point, 9 runs: from 9 s to 32 s (both of those: 10 atoms, 147 k-points, spin-polarised, light settings) on 16 vCPUs, summing to 2.5 min.", "r²SCAN relaxation (10 atoms, 180 k-points, 7 steps): 13 s on 16 vCPUs (AMD EPYC).", "r²SCAN single point with band energies (10 atoms, 192 k-points, bands at 268 k-points): 14 s on 16 vCPUs (AMD EPYC).", "Together these used 53 vCPU-minutes."]}}